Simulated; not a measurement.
{"formula": "SrIrGa6", "space_group": "P4/mmm", "property": "electron–phonon coupling and superconductivity", "method": {"name": "Harmonic phonons and their coupling to the electrons by linear response in PBEsol, with spin–orbit coupling, and then the isotropic Eliashberg equations, with an assumed μ* of 0.13, the conventional value (arXiv:cond-mat/9604124), which we take at the phonons' root mean square energy", "program": "dft", "known_error": "In our tests on 11 heavy superconductors it gave 0.4 to 3.4 times the measured transition temperatures, and typically 0.8 times."}, "notes": ["The mesh of phonons stands for a supercell 12 Å wide. The electrons' smearing of 0.4 eV, with which the phonons were calculated, can hide a weak charge-density wave. For the sums over the Fermi surface, the phonons and their coupling were interpolated onto a much denser mesh.", "Our own script gets the gap at 0 K, which is Δ and not 2Δ, from the isotropic transition by Mitrović's fit, the coherence length from that gap, and the penetration depth from λ and the plasma energy, as means over directions for a crystal without defects.", "It's in PBEsol since we don't run r²SCAN's linear response with spin–orbit coupling."], "caution": "Some of these results are doubtful; see the notes after them.", "values": {"electron_phonon_coupling_lambda": 0.52, "lambda_by_the_element_that_moves": {"Sr": 0.06, "Ir": 0.11, "Ga": 0.35}, "three_lowest_branches_share_of_lambda_percent": 32, "most_strongly_coupled_share_of_the_zone_that_gives_half_of_lambda_percent": 45, "superconducting_temperature_K": 0.92, "superconducting_temperature_at_other_mu_star_K": {"0.10": 1.5, "0.16": 0.49}, "superconducting_temperature_anisotropic_K": 0.91, "superconducting_temperature_by_mcmillans_formula_K": 1.1, "superconducting_temperature_by_allen_and_dynes_formula_K": 1.1, "superconducting_gap_meV": 0.14, "london_penetration_depth_nm": 49, "coherence_length_nm": 720, "sommerfeld_coefficient_with_phonon_enhancement_mJ_per_K2_per_mol_of_formula_units": 9.6, "states_of_both_spins_at_fermi_level_per_eV_per_atom": 0.34, "plasma_energy_eV": 5.0, "root_mean_square_fermi_speed_1e6_m_per_s": 0.73, "coupling_weighted_logarithmic_mean_phonon_energy_meV": 11, "coupling_weighted_root_mean_square_phonon_energy_meV": 15, "lambda_times_mean_square_phonon_energy_meV2": 110, "phonon_energy_below_which_half_of_lambda_lies_meV": 12, "highest_phonon_energy_meV": 31}, "structure": {"cell": {"a": 4.311, "c": 8.286}, "sites": [["Sr", "1a", 0, 0, 0], ["Ir", "1b", 0, 0, 0.5], ["Ga", "2h", 0.5, 0.5, 0.1493], ["Ga", "4i", 0, 0.5, 0.3345]], "relaxed_in": "r²SCAN", "starting_structure": "a calculated one from the Alexandria database"}, "ground_state": {"method": "r²SCAN", "program": "dft", "energy_above_hull_meV_per_atom": 16, "magnetic_order": "none"}, "notes_on_the_results": {"notes": ["The values aren't for the structure given, but for the one to which it relaxes again in PBEsol without spin–orbit coupling, where its volume is 1.4% smaller.", "The anisotropic transition temperature is from equations that let the gap vary over the Fermi surface, and follow the density of states away from the Fermi level. At a quarter of that temperature, the middle 90% of the states at the Fermi level have gaps of 0.122 to 0.156 meV, a spread of 25% of their mean. With a transition under 1 K, that spread is unsure, and isn't among the values.", "With an eighth of the points on the mesh for the Fermi surface, λ comes out within 1%, and the transition within 0.1 K. The full mesh's density of states is within 3% of the converged one. The phonons' own mesh wasn't refined. At q = (0, 0, 0.5), q = (0.5, 0, 0.5) and q = (0.5, 0.5, 0.5) in the reciprocal axes of the cell that is given, where a distortion would double the primitive cell, the phonons are merely interpolated, so an instability there could be missed."]}, "run_times": {"this_property": ["PBEsol single point, 2 runs (8 atoms): 8 s (64 k-points) and 23 s (576 k-points) on 4 vCPUs (Intel Xeon).", "PBEsol relaxation (8 atoms, 294 k-points, 5 steps): 22 s on 4 vCPUs (Intel Xeon).", "PBEsol+SOC DFPT electron–phonon coupling with its ground state, Boltzmann resistivity and Eliashberg equations (8 atoms, 216 k-points, 8-point q-mesh, 4,096-point fine k- and q-mesh): 2.6 h on 60 vCPUs (Intel Xeon).", "Together these used 157 vCPU-hours."]}}